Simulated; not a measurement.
{"formula": "La6Ag2O", "space_group": "P2_1/c", "property": "orbital make-up of the electronic states", "method": {"name": "r²SCAN, with Löwdin's projections of the states", "program": "our DFT code", "known_error": "In our tests on 61 crystals, our DFT code and VASP agreed within 0.05 eV on a centre and 1 point on a share nine times in ten, but another choice of orbitals often changes a share by 10 to 60% of itself, and typically moves a centre by 0.1 eV, or by 0.3 for an early metal's d and 0.7 for a metal's p."}, "notes": ["Our DFT code projects the states on free atoms' orbitals, made orthogonal by Löwdin's method, and our own script averages over energy, so counts and shares are approximate.", "A shell's centre is the mean energy of the middle 80% of its filled states, over all its element's atoms, and its marks are the means around their 10% and 90% points. Its count includes its share of the bonds, so a formally empty shell has one too.", "What a shell has below the lowest energy that is counted, as in the 2s bands of N, O and F, is left out, so its count can be short.", "Energies are from the Fermi level, and states are counted down to −12 eV. A shell may have gaps between its marks, so its centre is a mean and needn't be a level. Weight in a distant band can pull a mark far out, and the centre too.", "Densities of states are of both spins, and are converged to about 5%, except beside narrow peaks and in dips. Those at the Fermi level are averaged over about 0.1 eV, so beside a steep edge they take in its tail.", "The rest of the states lies in shells that aren't named, such as most elements' outer s, or in no orbital, as between the atoms. Most metals' empty p shells aren't projected on, so their neighbours' counts and shares take in part of that weight.", "The d shell of La is wide enough to take in part of the neighbours' states, so its weight in the filled states and at the Fermi level can be too high.", "The f shell of La is empty in the free atom, so its count is mixed in from other states, and its weight in the filled states and at the Fermi level depends much on the projection."], "values": {"filled_shells": {"La 5d": {"electrons_per_atom": 2.1, "centre_eV": -1.23, "lower_mark_eV": -4.6, "upper_mark_eV": -0.2}, "La 4f": {"electrons_per_atom": 0.1, "centre_eV": -1.59, "lower_mark_eV": -5.2, "upper_mark_eV": -0.1}, "Ag 4d": {"electrons_per_atom": 9.7, "centre_eV": -5.34, "lower_mark_eV": -5.5, "upper_mark_eV": -5.2}, "O 2p": {"electrons_per_atom": 4.7, "centre_eV": -5.12, "lower_mark_eV": -5.4, "upper_mark_eV": -4.7}}, "states_at_the_fermi_level_per_eV_per_atom": 0.85, "mean_states_per_eV_per_atom_in_ranges_from_the_fermi_level": {"−1.5 to 0 eV": 0.96, "−0.3 to 0 eV": 0.97, "0 to 0.3 eV": 1.02, "0 to 1.5 eV": 1.4}, "shares_at_the_fermi_level_percent": {"La 5d": 76, "La 4f": 8, "Ag 4d": 1, "O 2p": 1, "the rest": 14}, "states_at_the_fermi_level_per_eV_per_atom_of_its_element": {"La 5d": 0.97, "La 4f": 0.097, "Ag 4d": 0.055, "O 2p": 0.046}}, "structure": {"cell": {"a": 6.738, "b": 7.406, "c": 12.662, "beta": 121.93}, "sites": [["La", "4e", 0.1066, 0.0229, 0.2375], ["La", "4e", 0.2206, 0.704, 0.052], ["La", "4e", 0.3703, 0.1775, 0.0473], ["Ag", "4e", 0.3232, 0.0989, 0.7442], ["O", "2a", 0, 0, 0]], "relaxed_in": "r²SCAN", "starting_structure": "a calculated one from the Alexandria database"}, "ground_state": {"method": "r²SCAN", "program": "our DFT code", "energy_above_hull_meV_per_atom": 47, "magnetic_order": "none"}, "notes_on_the_results": {"notes": ["Within 1.5 eV of the Fermi level the density of states, per eV and atom and averaged over about 0.1 eV, is highest (2.19) at the upper end of that range. Within 1.5 eV of the Fermi level it is lowest (0.61) at the lower end of that range."]}, "run_times": {"this_property": ["Our DFT code, r²SCAN single point with density of states (18 atoms, 120 k-points, 540-point k-mesh for the density of states): 98 s on 16 vCPUs (AMD EPYC)."]}}